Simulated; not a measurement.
{"material": "amorphous Al₆₇Si₁₇La₁₆ oxide", "family": "amorphous high-κ oxides", "design": {"base": "Al", "second": "Si", "second_percent": 17, "third": "La", "third_percent": 16, "fourth": null, "fourth_percent": 0, "nitrogen": 0}, "nominal_atomic_percent": {"Al": 25.92, "La": 6.19, "O": 61.32, "Si": 6.58}, "method": "One cell of this glass, which learned potentials quenched from the melt and DFT then relaxed. One cell's values scatter about the glass's. Springs kept the hot anions from pairing. So fast a quench leaves more disorder than a real glass has, and the composition may really crystallise or unmix. VASP then calculated the cells in r²SCAN+rVV10 at one k-point, without spin. A learned potential proposes how the ions follow a strain or a field, and directions in which it slides are pinned. That can leave one cell's modulus a fifth too high. The moduli are Voigt's averages, an upper bound. Neighbours are counted within 1.32 times the cation's usual distance to its three nearest anions, and their means are over the cations. The mean bond length averages each kind of bond's median. The formation energy is from the elements' crystals and molecules, with no correction. The electrons' responses are plain r²SCAN's. The spectrum is of independent electrons on a finer mesh, with the empty bands raised by HSE06's shift. Tauc's line is fitted where α is 30,000 to 200,000 per cm, and no gap is given where it ends well below the cells' lowest transitions. The index is at 633 nm, from ε∞ in a finite field, with that spectrum's dispersion.", "check_against_measurements": {"summary": "Against measurements on dense films and bulk glasses of oxides and oxynitrides, this method's mean error, and its root-mean-square error in a change, were: density 1% low and 5% (45 cases); Young's modulus 18% low and 21% (29 cases); index 1% high and 3% (34 cases); dielectric constant κ 3% low and 37% (76 cases); Tauc gap 13% low and 23% (31 cases, and 1 with no value). Over amorphous materials of all sorts, they were 1% high and 2% for 50 bond lengths, and 1% high and 13% for 53 coordination numbers. No formation energy or thermal conductivity was compared.", "properties": {"density": {"bar": "met", "least_change_taken_as_resolved": "12%"}, "Young's modulus": {"bar": "missed, with an error in a change of 21% (23% among films), against a bar of 11% and 64% for predicting no change", "least_change_taken_as_resolved": "26%"}, "refractive index": {"bar": "missed, with an error in a change of 4.1% among films, against a bar of 3.5% and 19% for predicting no change", "least_change_taken_as_resolved": "7%"}, "dielectric constant κ": {"bar": "missed, with an error in a change of 37% (45% among films), against a bar of 15% and 90% for predicting no change", "least_change_taken_as_resolved": "57%"}, "Tauc gap": {"bar": "missed, with an error in a change of 23%, against a bar of 9% and 39% for predicting no change", "least_change_taken_as_resolved": "26%"}, "mean bond length": {"bar": "missed, with an error in a change of 2.7% among films, against a bar of 2% and 22% for predicting no change", "least_change_taken_as_resolved": "4%"}, "mean coordination number": {"bar": "missed, with an error in a change of 13% (15% among films), against a bar of 10% and 69% for predicting no change", "least_change_taken_as_resolved": "17%"}}}, "atoms_in_the_cell": {"Al": 26, "La": 6, "O": 62, "Si": 7}, "density_g_per_cm3": 3.698, "youngs_modulus_gpa": 101.795, "mean_coordination": 4.821, "mean_bond_length_angstrom": 1.947, "formation_energy_ev_per_atom": -3.27, "bulk_modulus_gpa": 75.282, "shear_modulus_gpa": 39.931, "failures": [], "structure_from_the_learned_potential": {"cubic_cell_side_angstrom": 10.712, "positions_angstrom": {"Al": [[10.309, 1.441, 7.099], [4.148, 6.182, 7.216], [5.963, 2.366, 3.213], [8.015, 2.941, 7.809], [2.59, 9.304, 0.138], [10.531, 7.097, 4.702], [4.383, 4.583, 2.231], [10.694, 3.203, 1.702], [0.538, 3.794, 4.875], [5.471, 3.563, 6.045], [7.373, 6.058, 6.632], [0.216, 10.549, 9.143], [2.045, 0.55, 6.758], [2.586, 8.734, 8.25], [0.36, 3.79, 8.087], [0.74, 7.847, 2.153], [5.784, 1.61, 8.82], [6.193, 7.966, 1.532], [9.263, 7.023, 1.328], [8.684, 1.637, 10.496], [2.321, 5.801, 4.399], [9.17, 5.929, 8.667], [8.692, 9.035, 7.853], [8.819, 9.592, 0.394], [10.63, 10.112, 4.757], [8.101, 4.689, 0.472]], "La": [[7.785, 8.519, 4.248], [5.849, 8.293, 9.022], [3.746, 8.36, 4.188], [8.145, 4.672, 3.835], [1.742, 5.923, 10.414], [2.909, 2.326, 0.116]], "O": [[6.007, 4.007, 2.598], [7.709, 0.397, 0.804], [10.325, 3.6, 3.405], [9.077, 3.147, 0.757], [2.265, 3.702, 4.494], [4.045, 4.301, 6.843], [0.597, 5.53, 5.113], [3.474, 5.744, 3.068], [7.897, 8.348, 1.461], [2.519, 9.628, 6.784], [8.164, 4.751, 7.741], [5.31, 1.154, 10.545], [0.249, 6.258, 1.353], [2.062, 3.683, 8.559], [0.714, 1.627, 1.988], [5.808, 7.834, 3.206], [6.567, 4.777, 5.559], [8.141, 5.685, 1.898], [1.314, 9.233, 9.486], [2.851, 7.039, 8.161], [1.164, 1.047, 8.259], [3.064, 1.949, 6.566], [6.591, 0.596, 5.331], [2.641, 1.033, 3.753], [4.066, 4.688, 0.473], [7.42, 9.34, 6.692], [10.24, 8.618, 0.896], [1.189, 3.777, 0.559], [0.893, 9.918, 3.242], [9.002, 0.065, 4.367], [5.046, 9.348, 5.684], [8.495, 6.524, 5.254], [6.285, 2.655, 7.281], [8.074, 9.168, 9.517], [5.702, 6.77, 0.357], [4.846, 5.728, 8.914], [5.578, 9.457, 0.826], [8.835, 6.071, 10.348], [8.552, 7.264, 7.758], [9.812, 10.395, 7.781], [10.229, 8.617, 5.521], [3.4, 6.537, 5.589], [9.925, 0.366, 10.468], [5.842, 6.91, 7.005], [5.668, 0.872, 2.429], [4.767, 2.637, 4.606], [0.271, 3.137, 6.447], [9.768, 2.628, 8.524], [3.595, 2.96, 2.389], [1.489, 7.377, 3.804], [2.297, 7.991, 1.207], [0.104, 5.417, 8.599], [7.599, 2.323, 3.908], [4.218, 2.507, 8.85], [7.512, 1.938, 9.234], [3.763, 9.223, 9.536], [0.589, 0.677, 5.732], [6.588, 4.319, 10.443], [8.688, 1.884, 6.329], [9.738, 7.506, 3.155], [2.523, 0.029, 1.202], [5.647, 0.054, 7.92]], "Si": [[3.244, 2.539, 3.927], [8.041, 1.21, 4.988], [6.048, 0.291, 0.976], [3.288, 3.101, 7.674], [5.345, 5.325, 10.348], [1.639, 0.46, 2.532], [6.082, 10.252, 6.459]]}}, "structure_relaxed_by_dft": {"cubic_cell_side_angstrom": 10.694, "positions_angstrom": {"Al": [[10.306, 1.45, 7.104], [4.126, 6.16, 7.202], [5.959, 2.373, 3.207], [8.004, 2.934, 7.81], [2.605, 9.278, 0.148], [10.461, 7.08, 4.73], [4.358, 4.573, 2.226], [10.672, 3.19, 1.703], [0.528, 3.778, 4.876], [5.472, 3.559, 6.035], [7.361, 6.056, 6.621], [0.23, 10.532, 9.145], [2.064, 0.537, 6.757], [2.579, 8.687, 8.237], [0.36, 3.802, 8.093], [0.724, 7.851, 2.176], [5.773, 1.602, 8.796], [6.187, 7.929, 1.513], [9.241, 7.024, 1.322], [8.671, 1.637, 10.483], [2.288, 5.783, 4.395], [9.154, 5.931, 8.649], [8.704, 9.029, 7.806], [8.809, 9.587, 0.384], [10.618, 10.094, 4.766], [8.083, 4.684, 0.467]], "La": [[7.752, 8.534, 4.225], [5.874, 8.275, 8.986], [3.735, 8.303, 4.147], [8.131, 4.694, 3.814], [1.745, 5.924, 10.421], [2.892, 2.311, 0.099]], "O": [[5.989, 4.011, 2.588], [7.693, 0.393, 0.802], [10.299, 3.588, 3.402], [9.058, 3.147, 0.765], [2.254, 3.699, 4.494], [4.041, 4.291, 6.821], [0.565, 5.514, 5.113], [3.425, 5.734, 3.045], [7.881, 8.343, 1.437], [2.542, 9.596, 6.779], [8.161, 4.743, 7.724], [5.291, 1.141, 10.517], [0.236, 6.252, 1.372], [2.062, 3.684, 8.547], [0.725, 1.623, 1.982], [5.817, 7.772, 3.189], [6.565, 4.777, 5.549], [8.095, 5.699, 1.883], [1.323, 9.207, 9.479], [2.808, 6.989, 8.142], [1.198, 1.039, 8.27], [3.058, 1.946, 6.534], [6.588, 0.629, 5.323], [2.638, 1.019, 3.763], [4.056, 4.672, 0.465], [7.416, 9.34, 6.664], [10.227, 8.615, 0.902], [1.176, 3.769, 0.547], [0.89, 9.889, 3.24], [9.003, 0.083, 4.355], [5.07, 9.339, 5.592], [8.497, 6.525, 5.249], [6.28, 2.656, 7.276], [8.085, 9.164, 9.48], [5.695, 6.749, 0.331], [4.827, 5.696, 8.878], [5.557, 9.429, 0.84], [8.813, 6.074, 10.329], [8.514, 7.257, 7.741], [9.812, 10.401, 7.775], [10.19, 8.614, 5.553], [3.387, 6.509, 5.577], [9.915, 0.372, 10.461], [5.824, 6.906, 6.995], [5.661, 0.874, 2.429], [4.77, 2.635, 4.603], [0.279, 3.136, 6.457], [9.759, 2.628, 8.533], [3.582, 2.947, 2.393], [1.452, 7.365, 3.823], [2.294, 7.984, 1.237], [0.108, 5.433, 8.592], [7.603, 2.342, 3.89], [4.204, 2.486, 8.826], [7.501, 1.915, 9.219], [3.769, 9.141, 9.525], [0.601, 0.674, 5.742], [6.584, 4.302, 10.397], [8.688, 1.897, 6.325], [9.702, 7.515, 3.161], [2.535, 0.025, 1.203], [5.614, 0.048, 7.886]], "Si": [[3.241, 2.529, 3.938], [8.043, 1.232, 4.977], [6.028, 0.285, 0.973], [3.28, 3.096, 7.652], [5.332, 5.301, 10.31], [1.644, 0.454, 2.532], [6.068, 10.242, 6.423]]}}, "run_times": ["melt and quench on the learned potential PET-MAD-S 1.6 (with VASP's single points, to correct its pressure), 6 runs (98 to 101 atoms): 6,467 to 7,907 s each on 4 vCPUs (AMD EPYC).", "r²SCAN+rVV10 relaxation in VASP, 6 runs (98 to 101 atoms): 282 to 1,354 s each on 16 vCPUs (AMD EPYC).", "r²SCAN response to a field in VASP, 4 runs (98 to 101 atoms): 1,109 to 1,974 s each on 16 vCPUs (AMD EPYC, Intel Xeon).", "r²SCAN+rVV10 force constants in VASP, 4 runs (98 to 101 atoms): 441 to 805 s each on 16 vCPUs (AMD EPYC, Intel Xeon).", "r²SCAN+rVV10 elastic constants in VASP, 6 runs (98 to 101 atoms): 806 to 1,351 s each on 16 vCPUs (AMD EPYC).", "HSE06 levels in VASP, 4 runs (98 to 101 atoms): 131 to 238 s each on 16 vCPUs (AMD EPYC, Intel Xeon).", "r²SCAN optical spectrum in VASP, 4 runs (98 to 101 atoms): 476 to 1,157 s each on 16 vCPUs (AMD EPYC, Intel Xeon)."]}